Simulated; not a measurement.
{"formula": "LaFeB", "space_group": "P4/nmm", "property": "Bader charges", "method": {"name": "r²SCAN+rVV10, with Bader's analysis of the density", "program": "our DFT code", "known_error": "In our tests on over 100 crystals, our DFT code's and VASP's mean charges of an element differed by 0.01 e in the median, and by about 0.3 e at most, in perchlorates, where our DFT code's match a calculation with all the electrons."}, "notes": ["A Bader charge is not an oxidation state: in a salt it's usually smaller, and in an alloy it also counts how the atoms share the space.", "Our own script averages the atoms' charges, and gives any maximum of the density on a bond between two like atoms of a non-metal or metalloid to those atoms.", "Electrons between the atoms, as in an electride, count as an atom's unless the density has a maximum there.", "The remaining notes are on the crystal's structure and ground state.", "r²SCAN puts the magnetic metals Cr, Fe and Co too low in energy beside many of their compounds, so one that has been made can seem unstable, most of all where that element is among its competing phases.", "r²SCAN+rVV10 can give a metal moments that are too large, or that the real one lacks, and can choose the wrong order."], "caution": "The crystal's structure or ground state is in some doubt; see the notes after the results.", "structure": {"origin_choice": 2, "cell": {"a": 3.445, "c": 9.234}, "sites": [["La", "2c", 0.25, 0.25, 0.2915], ["Fe", "2a", 0.75, 0.25, 0], ["B", "2c", 0.25, 0.25, 0.8714]], "relaxed_in": "r²SCAN+rVV10", "starting_structure": "a calculated one, made by putting other elements into a structure from the Materials Project or the Crystallography Open Database and relaxing it with the learned potential PET-OMat"}, "values": {"mean_charges_e": {"La": 0.98, "Fe": 0.19, "B": -1.17}, "mean_basin_volumes_Å3": {"La": 29.7, "Fe": 10.9, "B": 14.2}}, "ground_state": {"method": "r²SCAN+rVV10", "program": "our DFT code", "energy_above_hull_meV_per_atom": 42, "magnetic_order": "antiferromagnetic"}, "notes_on_the_results": {"notes": ["The remaining notes are on the crystal's structure and ground state.", "The crystal's relaxation moved far from the starting structure."]}, "run_times": {"this_property": ["Our DFT code, r²SCAN+rVV10 single point with Bader charges (12 atoms, 392 k-points, spin-polarised): 33 s on 16 vCPUs (AMD EPYC)."]}}